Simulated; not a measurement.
{"material": "amorphous GaScO₃ on InAs", "family": "amorphous insulators on silicon, germanium and other cubic channels", "design": {"channel": "InAs", "host": "Sc", "guest": "Ga", "share": 0.5, "nitrogen": 0}, "what": "one cell of amorphous GaScO₃", "formula": "Ga23Sc23O69", "method": "Quenched from the melt with the learned potential PET-MAD, which also gave the vibrations, and relaxed with its cell in r²SCAN (our DFT code). The gap with vibrations is from one snapshot, so its difference from the gap at rest is noisy. A gap is at Γ. It passes over one filled level for every 20 anions, and up to as many empty ones that are spread over fewer than ten atoms. The optical permittivity is from r²SCAN in VASP.", "check_against_measurements": {"summary": "This method failed its check, against internal photoemission from one group on 12 channels and photoemission from seven groups on silicon. Between channels, a change in the insulator's conduction edge over the channel's valence edge was 0.68 eV off (root mean square), where 0.5 was allowed and predicting no change gives 0.70. A change of insulator was 0.69 eV off for electrons, against 0.64, and 0.87 for holes, against 0.92. Without silica, both were about twice as far off as predicting no change. Against internal photoemission, the conduction edges of insulators other than silica lay 0.5 eV too low on silicon, on average, and 0.5 eV too high on germanium. Barriers for holes were 0.7 eV too high on average, and Al₂O₃'s and HfO₂'s on silicon 0.9 to 2.3 eV too high. Nine of the alloy channels weren't compared, SiGe among them. The channel's gap, which the barrier for electrons subtracts, is unchecked, as are the density, the permittivity and the bonds.", "properties": {}}, "caveats": ["By our own rule, a cell is partly crystallised if its cations' strongest Bragg peak is over half a perfect crystal's. Glassy ones have 0.15 to 0.4 of it, and some lie between.", "The hybrid's gaps of these glasses can miss those of real films by about 2 eV either way. Silica's is 9.9 eV against a measured 8.9 (Afanas'ev and Stesmans, 2000)."], "quench_ps": 13.8, "partly_crystallised": false, "density_g_cm3": 4.313, "optical_permittivity_zz": 3.743, "gap_ev": {"r2scan": 3.708, "hse06": 4.778, "dielectric_dependent_pbe0": 5.69, "dielectric_dependent_pbe0_with_vibrations": 5.182}, "cations": {"Ga": {"anions_around": 4.565, "median_bond_angstrom": 1.888}, "Sc": {"anions_around": 5.87, "median_bond_angstrom": 2.108}}, "largest_force_left_ev_angstrom": 0.031, "structure_from_learned_potential": {"lattice_angstrom": [[11.329, 0.0, 0.0], [0.0, 11.329, 0.0], [0.0, 0.0, 11.329]], "sites_fractional": [["Sc", 0.4191, 0.2816, 0.2272], ["Ga", 0.7416, 0.9078, 0.1559], ["Ga", 0.8498, 0.4412, 0.6996], ["Ga", 0.974, 0.7419, 0.4051], ["Sc", 0.6573, 0.9054, 0.8648], ["O", 0.1085, 0.2858, 0.4835], ["O", 0.7829, 0.2429, 0.9744], ["O", 0.0897, 0.2256, 0.7398], ["Sc", 0.6815, 0.3563, 0.063], ["Sc", 0.6457, 0.5451, 0.8476], ["O", 0.0787, 0.5322, 0.8781], ["O", 0.0817, 0.0704, 0.3491], ["Ga", 0.0863, 0.6038, 0.6368], ["O", 0.8218, 0.488, 0.8614], ["O", 0.4028, 0.8659, 0.9676], ["O", 0.9627, 0.0657, 0.9051], ["O", 0.5064, 0.0255, 0.5295], ["O", 0.83, 0.2791, 0.7185], ["O", 0.9347, 0.6422, 0.025], ["Ga", 0.4259, 0.2555, 0.6255], ["O", 0.9547, 0.669, 0.7152], ["Sc", 0.492, 0.5316, 0.1266], ["Ga", 0.0082, 0.4198, 0.4922], ["Ga", 0.1651, 0.3226, 0.0651], ["O", 0.009, 0.4444, 0.662], ["O", 0.6883, 0.2761, 0.2272], ["Sc", 0.6881, 0.2344, 0.8107], ["O", 0.2677, 0.3905, 0.9526], ["O", 0.6224, 0.7237, 0.8408], ["Ga", 0.389, 0.0103, 0.8897], ["O", 0.668, 0.8409, 0.6221], ["Sc", 0.8254, 0.3736, 0.3077], ["Ga", 0.1469, 0.176, 0.5974], ["O", 0.0238, 0.1807, 0.1456], ["O", 0.831, 0.7173, 0.4954], ["O", 0.9637, 0.6769, 0.2511], ["O", 0.7809, 0.0278, 0.5283], ["Sc", 0.3742, 0.9745, 0.6332], ["O", 0.8274, 0.8397, 0.8293], ["Sc", 0.1498, 0.3808, 0.7914], ["O", 0.3062, 0.1472, 0.5984], ["Ga", 0.0313, 0.7668, 0.1249], ["O", 0.8421, 0.4306, 0.1302], ["Ga", 0.3743, 0.4886, 0.6724], ["Sc", 0.9496, 0.4583, 0.9926], ["O", 0.26, 0.9705, 0.785], ["O", 0.8382, 0.4217, 0.4988], ["O", 0.5127, 0.9885, 0.777], ["O", 0.4001, 0.7995, 0.6777], ["Sc", 0.9282, 0.1315, 0.7362], ["Ga", 0.9848, 0.6711, 0.8717], ["O", 0.3024, 0.9149, 0.4765], ["O", 0.1865, 0.6956, 0.122], ["O", 0.3515, 0.9105, 0.2399], ["O", 0.9144, 0.9045, 0.3752], ["O", 0.0429, 0.5863, 0.4755], ["Ga", 0.4216, 0.3133, 0.9181], ["Sc", 0.4294, 0.724, 0.8466], ["O", 0.5561, 0.8229, 0.4232], ["O", 0.0187, 0.0672, 0.5916], ["O", 0.6535, 0.5439, 0.0526], ["O", 0.0389, 0.3044, 0.9545], ["O", 0.7465, 0.0663, 0.7841], ["O", 0.37, 0.6418, 0.5003], ["O", 0.7183, 0.7625, 0.2403], ["Sc", 0.7896, 0.7338, 0.6918], ["O", 0.2398, 0.266, 0.1968], ["O", 0.0604, 0.8181, 0.896], ["Ga", 0.1896, 0.825, 0.7866], ["Sc", 0.8006, 0.6156, 0.1617], ["Ga", 0.2564, 0.7588, 0.5086], ["O", 0.1417, 0.7692, 0.3845], ["O", 0.5952, 0.6012, 0.4588], ["O", 0.4701, 0.6844, 0.2165], ["O", 0.2544, 0.6938, 0.8539], ["O", 0.4873, 0.5809, 0.7356], ["O", 0.4718, 0.4443, 0.2857], ["Ga", 0.7528, 0.563, 0.4813], ["Sc", 0.1123, 0.5543, 0.2719], ["Ga", 0.9273, 0.9121, 0.9319], ["Sc", 0.2218, 0.5753, 0.9869], ["O", 0.4874, 0.3516, 0.0748], ["O", 0.7577, 0.5383, 0.3127], ["O", 0.5875, 0.3702, 0.8793], ["Sc", 0.5238, 0.7205, 0.5834], ["O", 0.3979, 0.6165, 0.0057], ["O", 0.3947, 0.1564, 0.9493], ["O", 0.7327, 0.5593, 0.6633], ["O", 0.0979, 0.9127, 0.1712], ["O", 0.5742, 0.2125, 0.6709], ["O", 0.3611, 0.3402, 0.7577], ["O", 0.6531, 0.9317, 0.028], ["Ga", 0.5864, 0.699, 0.3238], ["Ga", 0.9895, 0.026, 0.2093], ["Ga", 0.9297, 0.1852, 0.012], ["Sc", 0.0983, 0.2481, 0.3066], ["O", 0.8352, 0.0541, 0.1607], ["O", 0.0046, 0.404, 0.3192], ["O", 0.8707, 0.1871, 0.3653], ["O", 0.1082, 0.473, 0.1086], ["O", 0.4545, 0.1465, 0.3151], ["O", 0.2438, 0.4872, 0.3434], ["O", 0.6646, 0.9912, 0.3006], ["Ga", 0.9302, 0.0558, 0.455], ["Ga", 0.7414, 0.1322, 0.2749], ["O", 0.4167, 0.3984, 0.54], ["O", 0.216, 0.5083, 0.6755], ["Ga", 0.3872, 0.5003, 0.4117], ["Sc", 0.7346, 0.8779, 0.444], ["Sc", 0.3565, 0.7846, 0.1189], ["Sc", 0.1997, 0.9284, 0.324], ["Sc", 0.4757, 0.984, 0.3603], ["Sc", 0.6393, 0.043, 0.6371], ["O", 0.8935, 0.857, 0.0814], ["O", 0.1532, 0.7605, 0.636]]}, "structure_after_r2scan": {"lattice_angstrom": [[11.149, -0.169, 0.064], [-0.169, 11.363, 0.439], [0.064, 0.439, 11.391]], "sites_fractional": [["Sc", 0.4043, 0.2636, 0.2457], ["Ga", 0.7535, 0.915, 0.1479], ["Ga", 0.8375, 0.4389, 0.7174], ["Ga", 0.9796, 0.7419, 0.4003], ["Sc", 0.6623, 0.9019, 0.8582], ["O", 0.1044, 0.2976, 0.492], ["O", 0.7656, 0.2305, 0.9883], ["O", 0.0931, 0.2268, 0.7444], ["Sc", 0.6724, 0.3452, 0.0713], ["Sc", 0.6355, 0.5361, 0.8579], ["O", 0.0726, 0.5403, 0.8801], ["O", 0.0919, 0.0768, 0.3602], ["Ga", 0.0793, 0.6071, 0.6452], ["O", 0.8087, 0.4845, 0.8702], ["O", 0.4269, 0.8581, 0.9599], ["O", 0.9569, 0.0733, 0.9096], ["O", 0.5231, 0.0275, 0.5078], ["O", 0.8107, 0.2794, 0.7379], ["O", 0.9162, 0.6403, 0.0166], ["Ga", 0.4205, 0.2633, 0.6381], ["O", 0.9494, 0.6738, 0.7174], ["Sc", 0.4825, 0.5129, 0.1362], ["Ga", 0.0013, 0.4285, 0.5001], ["Ga", 0.1471, 0.3151, 0.077], ["O", 0.9955, 0.4458, 0.6687], ["O", 0.6786, 0.2665, 0.2437], ["Sc", 0.6607, 0.2116, 0.8304], ["O", 0.2587, 0.3734, 0.9601], ["O", 0.6302, 0.7182, 0.8358], ["Ga", 0.4055, 0.0027, 0.8751], ["O", 0.6728, 0.8354, 0.6127], ["Sc", 0.8129, 0.381, 0.315], ["Ga", 0.1497, 0.1814, 0.6051], ["O", 0.0367, 0.1894, 0.1433], ["O", 0.8282, 0.7148, 0.4812], ["O", 0.9716, 0.683, 0.2487], ["O", 0.7836, 0.0341, 0.5111], ["Sc", 0.385, 0.9756, 0.618], ["O", 0.8328, 0.841, 0.8274], ["Sc", 0.14, 0.3784, 0.8034], ["O", 0.3098, 0.1491, 0.595], ["Ga", 0.0503, 0.7904, 0.1351], ["O", 0.832, 0.4289, 0.1387], ["Ga", 0.3654, 0.4967, 0.6676], ["Sc", 0.9403, 0.4609, 0.996], ["O", 0.2736, 0.9706, 0.7769], ["O", 0.8292, 0.4202, 0.4956], ["O", 0.5234, 0.9832, 0.757], ["O", 0.4088, 0.8003, 0.6753], ["Sc", 0.9217, 0.1434, 0.7434], ["Ga", 0.9835, 0.6815, 0.8723], ["O", 0.3252, 0.907, 0.4674], ["O", 0.1855, 0.7005, 0.1114], ["O", 0.3708, 0.8806, 0.2346], ["O", 0.9178, 0.917, 0.3639], ["O", 0.0486, 0.5933, 0.4817], ["Ga", 0.4149, 0.3066, 0.924], ["Sc", 0.4332, 0.7204, 0.842], ["O", 0.5677, 0.8076, 0.4125], ["O", 0.0151, 0.0748, 0.6022], ["O", 0.6424, 0.5314, 0.0517], ["O", 0.0195, 0.3107, 0.9511], ["O", 0.7473, 0.0625, 0.7755], ["O", 0.3621, 0.6381, 0.5129], ["O", 0.724, 0.7652, 0.2218], ["Sc", 0.7812, 0.7306, 0.7025], ["O", 0.231, 0.2912, 0.2194], ["O", 0.0651, 0.8264, 0.8868], ["Ga", 0.1943, 0.8274, 0.7768], ["Sc", 0.7963, 0.6201, 0.1506], ["Ga", 0.2514, 0.7575, 0.4986], ["O", 0.1398, 0.7977, 0.3835], ["O", 0.5806, 0.5861, 0.464], ["O", 0.4849, 0.6637, 0.2163], ["O", 0.2563, 0.698, 0.8549], ["O", 0.4827, 0.5788, 0.7396], ["O", 0.4682, 0.4174, 0.2998], ["Ga", 0.7447, 0.5593, 0.4886], ["Sc", 0.113, 0.5573, 0.2589], ["Ga", 0.9324, 0.9153, 0.9255], ["Sc", 0.2168, 0.5737, 0.9866], ["O", 0.4729, 0.3311, 0.0872], ["O", 0.7388, 0.5469, 0.3112], ["O", 0.5801, 0.3624, 0.8874], ["Sc", 0.5218, 0.7164, 0.5797], ["O", 0.3954, 0.6059, 0.0097], ["O", 0.452, 0.1482, 0.9165], ["O", 0.7287, 0.5561, 0.6632], ["O", 0.1177, 0.935, 0.1722], ["O", 0.5719, 0.2153, 0.6679], ["O", 0.3542, 0.3405, 0.764], ["O", 0.6769, 0.9456, 0.0134], ["Ga", 0.6047, 0.6839, 0.3191], ["Ga", 0.0011, 0.0268, 0.2266], ["Ga", 0.9191, 0.1784, 0.0209], ["Sc", 0.0811, 0.2579, 0.3211], ["O", 0.8511, 0.0617, 0.1586], ["O", 0.9985, 0.4186, 0.3271], ["O", 0.889, 0.1944, 0.3554], ["O", 0.1002, 0.4703, 0.1068], ["O", 0.3751, 0.0965, 0.3013], ["O", 0.2661, 0.5388, 0.3192], ["O", 0.6692, 0.9908, 0.2882], ["Ga", 0.943, 0.055, 0.4605], ["Ga", 0.7572, 0.1306, 0.2763], ["O", 0.4014, 0.4041, 0.5446], ["O", 0.2074, 0.5131, 0.6893], ["Ga", 0.3979, 0.509, 0.4096], ["Sc", 0.7383, 0.8784, 0.4423], ["Sc", 0.3703, 0.768, 0.1172], ["Sc", 0.2352, 0.9605, 0.3121], ["Sc", 0.4863, 0.9648, 0.3505], ["Sc", 0.6459, 0.0591, 0.6236], ["O", 0.9099, 0.8624, 0.0804], ["O", 0.1562, 0.764, 0.6339]]}, "run_times": ["r²SCAN and HSE06 on the channel's crystal in our DFT code (8 atoms): 52 s on 16 vCPUs (AMD EPYC).", "melt, quench and vibrations of the glass with PET-MAD, 6 runs (115 atoms): 1,742 to 2,979 s each on 4 vCPUs (AMD EPYC, Intel Xeon).", "r²SCAN relaxation of the glass in our DFT code, 6 runs (115 atoms): 110 to 466 s each on 16 vCPUs (AMD EPYC, Intel Xeon).", "levels of the glass in our DFT code, once with HSE06 and twice with dielectric-dependent PBE0, 6 runs (115 atoms): 327 to 579 s each on 16 vCPUs (AMD EPYC).", "melt and quench of the insulator on the channel with PET-MAD, 10 runs (270 atoms): 795 to 1,734 s each on 16 vCPUs (AMD EPYC, Intel Xeon).", "r²SCAN relaxation of the stack in our DFT code, 10 runs (270 atoms): 288 to 1,091 s each on 16 vCPUs (AMD EPYC, Intel Xeon)."]}